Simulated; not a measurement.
{"formula": "Cs2PtP2", "space_group": "Cmcm", "property": "effective masses", "method": {"name": "r²SCAN+rVV10 without spin–orbit coupling or phonons, as the bare bands' conductivity masses, averaged over each edge's carriers at 300 K", "program": "The DFT code and BoltzTraP2 26.3.1"}, "notes": ["A carrier's mass is the harmonic mean over directions.", "The distance to the next band is the least at one k-point, among the states within 0.1 eV of the edge.", "Spin–orbit coupling on its heavy atoms can change the masses markedly.", "Coordinates of k are in the reciprocal axes of the conventional cell."], "caution": "Some of these results are doubtful; see the notes after them.", "values": {"electron_mass_mₑ": 0.75, "electron_masses_by_direction_mₑ": {"along a": 0.57, "along b": 0.89, "along c": 0.9}, "electron_density_of_states_mass_mₑ": 1.8, "effective_density_of_conduction_states_at_300_K_per_cm3": 6.1e+19, "conduction_bottom_at": "near k = (0.6, 0, 0.29)", "distance_to_the_next_conduction_band_eV": 0.33, "hole_mass_mₑ": 0.76, "hole_masses_by_direction_mₑ": {"along c": 0.26, "along a": 12, "along b": 25}, "hole_density_of_states_mass_mₑ": 2.7, "effective_density_of_valence_states_at_300_K_per_cm3": 1.1e+20, "valence_top_at": "Γ", "distance_to_the_next_valence_band_eV": 0.66}, "structure": {"cell": {"a": 6.756, "b": 14.771, "c": 6.249}, "sites": [["Cs", "4c", 0, 0.2119, 0.25], ["Cs", "4c", 0, 0.5839, 0.25], ["Pt", "4a", 0, 0, 0], ["P", "8g", 0.1614, 0.9012, 0.25]], "relaxed_in": "r²SCAN+rVV10", "starting_structure": "a calculated one, made by putting other elements into a structure from the Materials Project or the Crystallography Open Database and relaxing it with the learned potential PET-OMat"}, "ground_state": {"method": "r²SCAN+rVV10", "program": "dft", "energy_above_hull_meV_per_atom": 0, "magnetic_order": "none"}, "notes_on_the_results": {"notes": ["The gap of these bands, 0.86 eV, is well under HSE06's with spin–orbit coupling, 1.46, so a light band's mass is probably too light.", "The remaining notes are on the crystal's structure and ground state.", "At its size, the gap in r²SCAN+rVV10 is typically 20 to 40% too narrow, by our tests, and can be under half the real one."], "on_the_method": {"known_error": "These bands' gap is far from HSE06's, which our tests don't cover, and a light band's mass can then be off by a factor of two or more."}}, "run_times": {"this_property": ["r²SCAN+rVV10 single point with band energies, 6 runs (10 atoms, 90 k-points): from 9 s (bands at 251 k-points) to 32 s (bands at 320 k-points) on 16 vCPUs, summing to 99 s.", "r²SCAN+rVV10 single point with band energies (10 atoms, 90 k-points, bands at 1 k-point): 15 s on 4 vCPUs (Intel Xeon).", "BoltzTraP2, band interpolation and Boltzmann transport (10 atoms, 4 bands, 715 irreducible k-points): 14 s on 4 vCPUs (AMD EPYC).", "Together these used 28 vCPU-minutes."]}}